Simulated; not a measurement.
{"formula": "ThOTe", "space_group": "P4/nmm", "property": "the band gap in LAK, TASK, mTASK or HLE17, semilocal stand-ins for a hybrid", "method": {"name": "a meta-GGA made for gaps, starting from the crystal as relaxed in r²SCAN", "program": "VASP 6.6.1", "settings": {"functional": "TASK"}, "run_in": "TASK", "in_general": "Each meta-GGA is self-consistent on the ground state's structure and magnetic order, without spin–orbit coupling. Against measured gaps, our mean signed errors for s–p semiconductors and for insulators over 4.5 eV were: TASK +0.1 and −0.5 eV, mTASK +0.4 and +0.5, LAK −0.2 and −2.4, HLE17 −0.3 and −1.7, and r²SCAN −0.6 and −2.5. All were low for oxides with empty d shells, and TASK averaged −0.7 in oxides and fluorides. VASP gives the levels, and our own scripts find the band edges. Any check in GPAW calls Libxc through a wrapper of our own for LAK and HLE17, and makes some of its PAW files afresh."}, "values": {"band_gap_in_TASK_in_eV": 1.56, "excess_of_the_least_direct_gap_over_the_band_gap_in_TASK_in_eV": 0}, "structure": {"origin_choice": 2, "cell": {"a": 4.041, "c": 8.969}, "sites": [["Th", "2c", 0.25, 0.25, 0.1466], ["O", "2a", 0.75, 0.25, 0], ["Te", "2c", 0.25, 0.25, 0.6724]], "relaxed_in": "r²SCAN", "starting_structure": "a measured one from the Crystallography Open Database"}, "notes_on_the_results": {"notes": ["Band gap in TASK, by VASP, on the structure that r²SCAN gave: 1.56 eV, direct, at Γ.", "Band gap in r²SCAN itself, by our DFT code in the ground state: 1.10 eV, direct, at Γ."]}, "run_times": {"this_calculation": ["VASP, TASK ground state and band-edge search (6 atoms, 64 k-points): 81 s on 16 vCPUs (Intel Xeon)."]}}